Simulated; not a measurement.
{"formula": "Na2Y2PaS6", "space_group": "C2/m", "property": "relaxed structure and formation energy", "method": {"name": "r²SCAN+rVV10", "program": "dft", "known_error": "On compounds of Pa to Cm in our tests, with or without rVV10, it missed over 50 measured formation enthalpies by 0.07 to 0.08 eV per atom and 147 volumes by 2.2% on average. Its competing phases and elements may have used any of our builds. Put on one zero, their energies agreed within 0.13 meV per atom in nine of ten, but about one magnetic run in fifty ended in another state."}, "notes": ["A learned potential took the relaxation's first steps, and DFT finished it. No distortion of lower symmetry was looked for, except any that an order of spins or orbitals brings, so the crystal may be unstable against one.", "The values with spin–orbit coupling rest on a further run, with no atom moved and the spins started along c. All the others leave it out. With Pa to Cm we haven't tested the coupling's effect on the formation energy against measurement, and it can differ much between functionals and between programs.", "The hull is built from a list of measured and predicted phases of these elements, in the same method. Most of those were relaxed by a learned potential and then loosely by DFT, which in a few left the potential's cell as it was.", "In our tests the cohesive energies of 22 transition metals missed by 0.4 eV per atom on average, and a compound carries its elements' errors in proportion.", "In our tests the cohesive energies of Th to Cm missed by up to 1 eV per atom.", "A label such as S1 counts that element's sites, in the structure's order.", "The formation energy is relative to bcc Na, hcp Y (ferromagnetic in r²SCAN+rVV10, unlike the real metal; the moments lower that metal by about 40 meV per Y atom), tetragonal Pa and orthorhombic S₈.", "Our list of phases has no other structure of this formula, so none was compared.", "Few compounds of Pa have been made, so a missing competing phase is likelier than usual.", "A partly filled 5f shell has several states in r²SCAN, and a calculation can end in one that is up to 0.1 eV per atom above the lowest, with another gap and another ranking of the magnetic orders.", "The moments on protactinium are the spins alone, without the orbital moment, which opposes the spin and is usually as large or larger. The real moments on protactinium, and their order, may be quite different, or they may vanish.", "Protactinium has no stable isotope, so this crystal is radioactive.", "With spin–orbit coupling a gap in r²SCAN+rVV10 is usually too narrow, so it needn't be nearer the real one than the gap without.", "r²SCAN+rVV10 can choose the wrong magnetic order, or give one to a crystal that really has none."], "caution": "Some of these results are doubtful; see the notes after them.", "structure": {"cell": {"a": 6.922, "b": 11.965, "c": 6.951, "beta": 109.38}, "sites": [["Na", "4g", 0, 0.1685, 0], ["Y", "4h", 0, 0.3346, 0.5], ["Pa", "2c", 0, 0, 0.5], ["S", "4i", 0.2531, 0, 0.2729], ["S", "8j", 0.2393, 0.1679, 0.7263]], "relaxed_in": "r²SCAN+rVV10", "before_relaxation": {"source": "a calculated one from the Alexandria database", "space_group": "C2/m", "cell": {"a": 6.942, "b": 11.976, "c": 7.132, "beta": 108.98}, "sites": [["Na", "4g", 0, 0.1688, 0], ["Y", "4h", 0, 0.3344, 0.5], ["Pa", "2c", 0, 0, 0.5], ["S", "4i", 0.2515, 0, 0.2788], ["S", "8j", 0.2363, 0.1665, 0.7213]]}}, "values": {"formation_energy_eV_per_atom": -2.051, "energy_above_hull_meV_per_atom": 46, "cohesive_energy_eV_per_atom": 5.35, "band_gap_eV": 0.56, "gap_is_direct": false, "least_direct_gap_eV": 0.6, "density_g_per_cm3": 3.96, "volume_Å3_per_atom": 24.68, "magnetic_order": "ferromagnetic", "kind_of_order_is_decided_in_this_method": false, "net_moment_μB_per_formula_unit": 1.0, "formation_energy_with_spin_orbit_eV_per_atom": -2.051, "band_gap_with_spin_orbit_eV": 0.43, "dimensions_of_bonding": 3, "is_polar": false, "nearest_neighbours_Å": {"Pa–S": 2.72, "Y–S": 2.73, "Na–S": 2.9}, "neighbours": {"Na": "6 S (2 at 2.90, 2 at 2.91 and 2 at 2.92 Å) [NaS₆ octahedron, angles 86 to 95°]", "Y": "6 S (2 at 2.73, 2 at 2.75 and 2 at 2.76 Å) [YS₆ octahedron, angles 86 to 95°]", "Pa": "6 S (2 at 2.72 and 4 at 2.74 Å) [PaS₆ octahedron, angles 86 to 94°]", "S1": "1 Pa at 2.72 Å, 2 Y at 2.75 Å and 2 Na at 2.92 Å", "S2": "2 Y at 2.73 and 2.76 Å, 1 Pa at 2.74 Å and 2 Na at 2.90 and 2.91 Å"}, "shortest_distances_of_other_pairs_Å": {"Y–Y": 3.96, "Na–Na": 3.97, "Y–Pa": 3.99}, "lowest_mixture_of_other_formulas": [{"formula": "NaYS2", "space_group": "R-3m", "share_of_atoms": 0.727, "formation_energy_eV_per_atom": -2.157, "structure_is_from": "the Materials Project"}, {"formula": "PaS2", "space_group": "P-62m", "share_of_atoms": 0.273, "formation_energy_eV_per_atom": -1.935, "structure_is_by_analogy": true}], "energy_above_that_mixture_meV_per_atom": 46}, "notes_on_the_results": {"notes": ["Through its 6 S, Na shares edges with 3 Na, 4 Y and 2 Pa, and corners with 4 Y and 2 Pa. Through its 6 S, Y shares edges with 4 Na, 3 Y and 3 Pa, and corners with 4 Na. Through its 6 S, Pa shares edges with 4 Na and 6 Y, and corners with 4 Na.", "The magnetic order is undecided, since the lowest states are too close to rank with confidence.", "The gap depends on the order: in r²SCAN+rVV10 and on the same k-points, another state, with opposed spins and no net moment, has a gap that is 0.06 eV wider.", "The band gap is indirect, from Γ to the zone-boundary point k = (0.5, 0.5, −0.5). Both edges of the gap belong to the majority spin. The least direct gap within one spin lies at the zone-boundary point k = (0, 1, 0). r²SCAN puts the filled 5f levels of protactinium too high and the empty ones too low, so the real gap may be much wider than r²SCAN's. Here k is in the reciprocal axes of the conventional cell.", "Spin–orbit coupling changes the gap by at most a third, and on average narrows the direct gaps by under a third of the least one, so the bands are taken not to be inverted by it."]}, "run_times": {"relaxation_and_ground_state": ["The learned potential PET-MAD, first guess at the structure, which DFT may not use (11 atoms): 15 s on 4 vCPUs (AMD EPYC).", "r²SCAN+rVV10 single point, 2 runs (11 atoms): 15 s (84 k-points, light settings) and 20 s (32 k-points, spin-polarised) on 4 vCPUs (Intel Xeon).", "r²SCAN+rVV10 single point, 16 runs (spin-polarised): from 5 s (11 atoms, 80 k-points, light settings) to 89 s (44 atoms, 48 k-points) on 16 vCPUs, summing to 5.4 min.", "r²SCAN+rVV10 relaxation (11 atoms, 84 k-points, spin-polarised, 5 steps): 10 s on 16 vCPUs (AMD EPYC).", "r²SCAN+rVV10 single point with band energies, 3 runs (11 atoms, spin-polarised): from 9 s (45 k-points, bands at 13 k-points) to 40 s (192 k-points, bands at 150 k-points) on 16 vCPUs, summing to 69 s.", "r²SCAN+rVV10+SOC single point with band energies, 2 runs (11 atoms, 45 k-points): 11 s (bands at 13 k-points) and 26 s (with a search for the band edges over many further k-points) on 16 vCPUs.", "Together these used 2.0 vCPU-hours."]}}